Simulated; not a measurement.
{"material": "I4/m Nb₅Se₄(110) on Pm-3m Sr₃SnO(110)", "family": "joints between two conductors", "design": {"substrate": "Sr3SnO", "film": "Nb5Se4", "fit": 1}, "method": "One abrupt interface between two stoichiometric slabs in vacuum, at 0 K, with the film strained to the substrate. Indices are on the axes of each space group's standard setting. Each crystal was relaxed beforehand in r²SCAN+rVV10 in VASP. The learned potential PET-MAD ranked its faces and endings, and with D3 chose the arrangement, and but for magnetic metals and some other magnets set the film's thinning and inner displacements and each slab's far face, which DFT holds as they are. r²SCAN+rVV10 in our DFT code (PAW, 480 eV, dipole correction) relaxed up to 6 Å on each side of the interface, and the same atoms of each slab alone, for up to three pairs of endings. The values are those of the pair with the highest work of separation less the cost of its two cuts, which is the potential's less what the bare slabs gain in DFT.", "check_against_measurements": {"summary": "The works were compared with published values for 30 pairs. The 6 pairs of solid elements, whose values rest on estimated surface energies, were 0.27 J/m² off (root mean square), but the 24 of a metal on a carbide, nitride or boride, mostly measured as liquid drops and then raised by 28% (the median by which the solid metals' calculated surface energies exceed their liquids' measured surface tensions), were 1.3 J/m² too high on average, and their differences hardly beat predicting none (1.15 against 1.26 J/m²). The work functions of 41 faces, nearly all of elements, were 0.31 eV off, and 0.11 eV too low on average. Works between other compounds, and the distance, are unchecked. About a fifth of the library was added after this comparison: most of its magnets, ordered alloys and semimetals, every crystal of over 24 atoms, and those with Pr, Nd or a noble gas.", "properties": {"work of separation": {"bar": "missed, with an error in a change of 1.18 J/m², against a bar of 0.45 and 1.44 for predicting no change", "least_change_taken_as_resolved": "1.45 J/m²"}, "contact potential": {"bar": "missed, with an error in a change of 0.41 eV, against a bar of 0.30 and 0.82 for predicting no change", "least_change_taken_as_resolved": "0.45 eV"}}}, "warnings": ["Nothing tests how far the two crystals would react in time, or whether this interface could be grown. Other faces, endings or oxygen contents can give very different values."], "caution": "Some of these results are doubtful; see the notes after them.", "substrate": {"formula": "Sr3SnO", "space_group": "Pm-3m", "lattice_lengths_A": [5.131, 5.131, 5.131], "face": "(110)", "cells_in_the_ending": 1, "outer_planes_before_relaxing": "Sr, SrSnO at 1.8 Å (the cut goes through a plane of Sr₂, and leaves it partly filled, with Sr)", "on_the_relaxed_bare_face": "each element's outermost atom lies at a depth of 0.0 Å for Sr, 1.4 Å for O and 1.6 Å for Sn", "bare_work_function_eV": 1.86}, "film": {"formula": "Nb5Se4", "space_group": "I4/m", "lattice_lengths_A": [9.904, 9.904, 3.444], "face": "(110)", "cells_in_the_ending": 1, "outer_planes_before_relaxing": "NbSe, Se at 0.8 Å, Nb at 1.9 Å, Nb at 2.4 Å", "on_the_relaxed_bare_face": "each element's outermost atom lies at a depth of 0.0 Å for Se and 0.5 Å for Nb", "note": "The lattice lengths are the unstrained crystal's, and the bare levels the strained film's.", "bare_work_function_eV": 3.71}, "fit": "3 cells of Nb₅Se₄(110) on 2 of Sr₃SnO(110), with [1-1-3] along [1-11], in 74.5 Å² and 94 atoms; the film is strained by +3.6% and −0.7% in the plane and −0.8% along its normal", "values": {"work_of_separation_J_per_m2": 1.05, "shortest_distance_across_A": 2.88, "contact_potential_eV": 1.85}, "standard_errors": {}, "definitions": {"work_of_separation_J_per_m2": "The energy to part the interface into two relaxed slabs, with the film still strained.", "shortest_distance_across_A": "The shortest distance between an atom of the substrate and one of the film.", "contact_potential_eV": "The film's work function less the substrate's, on the bare faces that join."}, "search": ["the learned potential PET-MAD, with D3's dispersion, relaxed 32 placings, and has a work of separation of 1.18 J/m² for this one", "Sr₃SnO ends, before relaxing and in one cell of its face, in Sr, SrSnO at 1.8 Å (the cut goes through a plane of Sr₂, and leaves it partly filled, with Sr)", "Nb₅Se₄ ends, before relaxing and in one cell of its face, in NbSe, Se at 0.8 Å, Nb at 1.9 Å, Nb at 2.4 Å"], "other_endings": [], "bonding": "shortest distance across 2.88 Å (Se–Sr, the film's atom first); contacts within 1.17 times their covalent radii and 0.7 Å of both atoms' shortest: Se–Sr 12.1 per nm² at 2.88–3.56 Å, Nb–Sn 1.3 per nm² at 3.34 Å, Nb–Sr 1.3 per nm² at 3.87 Å", "structure": {"cell_A": [[5.131, 7.256, 0.0], [-5.131, 7.256, 0.0], [0.0, 0.0, 40.32]], "symbols": "Sr Sr Sn O Sr Sr Sr Sn O Sr Sr Sr Sn O Sr Sr Sr Sn O Sr Sr Sr Sn O Sr Sr Sr Sn O Sr Sr Sr Sn O Sr Sr Sr Sn O Sr Se Nb Se Nb Nb Nb Se Nb Se Se Nb Se Nb Nb Nb Se Nb Se Se Nb Se Nb Nb Nb Se Nb Se Se Nb Se Nb Nb Nb Se Nb Se Se Nb Se Nb Nb Nb Se Nb Se Se Nb Se Nb Nb Nb Se Nb Se", "substrate_atoms": 40, "positions_from_the_learned_potential_A": [[-2.57, 9.48, 6.66], [-0.0, 14.38, 8.0], [-0.0, 3.52, 8.2], [-2.57, 7.49, 8.08], [2.57, 5.33, 9.68], [-2.57, 8.93, 10.07], [-0.0, 3.67, 11.73], [-0.0, 14.46, 11.71], [-2.57, 10.88, 11.73], [-2.57, 9.07, 13.53], [2.57, 5.44, 13.53], [-0.0, 0.01, 15.4], [-0.0, 3.54, 15.33], [-2.56, 7.22, 15.36], [2.51, 5.2, 16.94], [-2.59, 8.85, 17.44], [-0.02, 3.33, 19.19], [-0.01, 14.41, 19.02], [2.56, 3.65, 18.73], [2.64, 5.4, 20.36], [2.56, 9.48, 6.66], [-0.0, 7.12, 8.0], [-0.0, 10.77, 8.2], [2.56, 7.49, 8.08], [-2.57, 5.33, 9.68], [2.56, 8.93, 10.07], [-0.0, 10.93, 11.73], [-0.0, 7.2, 11.71], [2.56, 10.88, 11.73], [2.57, 9.07, 13.53], [-2.57, 5.44, 13.53], [-0.0, 7.32, 15.35], [-0.0, 10.81, 15.32], [2.55, 7.22, 15.36], [-2.51, 5.21, 16.94], [2.58, 8.85, 17.43], [0.0, 10.62, 18.9], [-0.0, 7.25, 19.29], [-2.56, 3.66, 18.73], [-2.65, 5.41, 20.36], [-0.05, 0.19, 33.66], [-0.05, 9.48, 33.21], [1.66, 11.49, 33.07], [-3.47, 6.48, 31.79], [1.66, 8.76, 31.25], [-0.05, 11.14, 30.95], [-0.05, 13.59, 29.75], [-3.47, 8.32, 29.11], [1.66, 10.4, 28.98], [-3.47, 7.27, 26.73], [1.66, 9.35, 26.6], [-0.05, 11.3, 25.96], [-0.04, 13.73, 24.9], [3.37, 8.81, 24.37], [1.67, 11.15, 23.92], [-3.44, 6.38, 22.94], [-0.05, 0.91, 22.17], [-0.05, 10.54, 21.95], [-1.76, 7.44, 33.66], [3.37, 9.48, 33.21], [-0.05, 4.23, 33.07], [-0.05, 6.48, 31.79], [-0.05, 1.5, 31.25], [-1.76, 3.89, 30.95], [-1.76, 6.33, 29.75], [-0.05, 8.32, 29.11], [-0.05, 3.14, 28.98], [-0.05, 7.27, 26.73], [-0.05, 2.09, 26.6], [-1.74, 4.04, 25.95], [-1.7, 6.47, 24.89], [-3.46, 8.8, 24.37], [-0.05, 3.83, 23.9], [-0.05, 6.19, 22.74], [-1.53, 8.29, 22.24], [-1.77, 2.92, 21.97], [1.66, 7.44, 33.66], [-3.47, 9.48, 33.21], [-1.76, 11.49, 33.07], [3.37, 6.48, 31.79], [-1.76, 8.76, 31.25], [1.66, 3.89, 30.95], [1.66, 6.33, 29.75], [3.37, 8.32, 29.11], [-1.76, 10.4, 28.98], [3.37, 7.27, 26.73], [-1.76, 9.35, 26.6], [1.64, 4.03, 25.95], [1.6, 6.46, 24.89], [-0.04, 8.85, 24.43], [-1.77, 11.14, 23.91], [3.34, 6.38, 22.95], [1.44, 8.28, 22.23], [1.68, 2.92, 21.97]], "relaxed_positions_A": [[-2.57, 9.48, 6.66], [-0.0, 14.38, 8.0], [-0.0, 3.52, 8.2], [-2.57, 7.49, 8.08], [2.57, 5.33, 9.68], [-2.57, 8.93, 10.07], [-0.0, 3.67, 11.73], [-0.0, 14.46, 11.71], [-2.57, 10.88, 11.73], [-2.57, 9.07, 13.53], [2.57, 5.44, 13.53], [-0.0, -0.01, 15.37], [-0.0, 3.54, 15.3], [-2.57, 7.22, 15.32], [2.51, 5.22, 16.96], [-2.6, 8.87, 17.39], [-0.01, 3.31, 19.17], [-0.01, 14.4, 19.07], [2.57, 3.64, 18.72], [2.6, 5.4, 20.39], [2.56, 9.48, 6.66], [-0.0, 7.12, 8.0], [-0.0, 10.77, 8.2], [2.56, 7.49, 8.08], [-2.57, 5.33, 9.68], [2.56, 8.93, 10.07], [-0.0, 10.93, 11.73], [-0.0, 7.2, 11.71], [2.56, 10.88, 11.73], [2.57, 9.07, 13.53], [-2.57, 5.44, 13.53], [-0.0, 7.3, 15.34], [-0.0, 10.82, 15.3], [2.56, 7.22, 15.32], [-2.51, 5.22, 16.96], [2.59, 8.87, 17.38], [-0.0, 10.56, 18.93], [-0.0, 7.11, 19.02], [-2.57, 3.65, 18.72], [-2.61, 5.41, 20.39], [-0.04, 0.24, 33.72], [-0.04, 9.54, 33.27], [1.67, 11.54, 33.13], [-3.46, 6.54, 31.85], [1.67, 8.81, 31.31], [-0.04, 11.2, 31.02], [-0.04, 13.64, 29.81], [-3.46, 8.37, 29.17], [1.67, 10.45, 29.04], [-3.46, 7.32, 26.79], [1.67, 9.4, 26.66], [-0.04, 11.39, 25.98], [-0.04, 13.82, 24.96], [3.37, 8.85, 24.43], [1.73, 11.16, 23.98], [-3.46, 6.36, 22.98], [-0.03, 0.95, 22.24], [-0.04, 10.53, 22.01], [-1.75, 7.5, 33.72], [3.38, 9.54, 33.27], [-0.04, 4.28, 33.13], [-0.04, 6.54, 31.85], [-0.04, 1.55, 31.31], [-1.75, 3.94, 31.02], [-1.75, 6.38, 29.81], [-0.04, 8.37, 29.17], [-0.04, 3.2, 29.04], [-0.04, 7.32, 26.79], [-0.04, 2.15, 26.66], [-1.72, 4.12, 26.0], [-1.64, 6.56, 24.89], [-3.46, 8.85, 24.43], [-0.04, 3.8, 23.93], [-0.04, 6.13, 22.65], [-1.53, 8.29, 22.39], [-1.8, 2.88, 21.97], [1.67, 7.5, 33.72], [-3.46, 9.54, 33.27], [-1.75, 11.54, 33.13], [3.38, 6.54, 31.85], [-1.75, 8.81, 31.31], [1.67, 3.94, 31.02], [1.67, 6.38, 29.81], [3.38, 8.37, 29.17], [-1.75, 10.45, 29.04], [3.38, 7.32, 26.79], [-1.75, 9.4, 26.66], [1.63, 4.12, 26.0], [1.56, 6.56, 24.89], [-0.04, 8.96, 24.51], [-1.81, 11.17, 23.98], [3.37, 6.37, 22.98], [1.43, 8.29, 22.38], [1.71, 2.89, 21.98]], "largest_force_eV_per_A": 0.073}, "notes_on_the_results": {"warnings": ["Sr₃SnO has few states at its Fermi level, which its faces, strain or doping can therefore move, and it's calculated without spin–orbit coupling."]}, "run_times": ["structure search with the learned potential PET-MAD and D3 (94 atoms): 192 s on 16 vCPUs (AMD EPYC).", "r²SCAN+rVV10 relaxation of a slab in our DFT code, 2 runs (54 to 94 atoms): 144 to 214 s each on 16 vCPUs (AMD EPYC, Intel Xeon).", "r²SCAN+rVV10 single point of a slab in our DFT code (94 atoms): 269 s on 60 vCPUs (AMD EPYC).", "r²SCAN+rVV10 relaxation of a slab in our DFT code (40 atoms): 184 s on 16 vCPUs (Intel Xeon).", "r²SCAN+rVV10 single point of a slab in our DFT code (40 atoms): 748 s on 16 vCPUs (Intel Xeon).", "r²SCAN+rVV10 single point of a slab in our DFT code (54 atoms): 188 s on 16 vCPUs (Intel Xeon)."]}